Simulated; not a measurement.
{"formula": "SrPtGe", "space_group": "P2_13", "property": "Seebeck coefficient against doping and temperature", "of": {"carriers": "electrons"}, "method": {"name": "Boltzmann equation at a constant relaxation time, on HSE06's bands with spin–orbit coupling, as our own script fitted them to its levels and r²SCAN's", "program": "The DFT code and BoltzTraP2 26.3.1", "known_error": "In our tests on five undoped semimetals at 300 K, it had the wrong sign in two, and missed the measured coefficients by 8 to 79 μV/K, while it gave another, Fe₂VAl, a false gap of about 1 eV. In later tests with the DFT code on ScAs and WSi₂, whose bands overlap by over 1 eV, it had the right signs, and missed their small coefficients by up to 7 μV/K. Our only test on a doped crystal whose bands overlap by over 0.1 eV in r²SCAN was Cu₃SbSe₄, which is really a semiconductor, and there it missed measured coefficients by up to 370 μV/K."}, "notes": ["Each mass is that of one parabolic band with as many electrons and the same conductivity or Seebeck coefficient. Those are of the electrons alone, and count the undoped crystal's own among them.", "While one sign of carrier conducts, the coefficient depends on how the relaxation time changes with energy, and not on its length. The second set of values has scattering in proportion to the density of states, which in doped crystals missed measurements by more, nearly always falling short, and sometimes had the wrong sign. Among undoped semimetals it had the measured sign in CoSi, NbP, NbAs, TaAs and ScAs, but on r²SCAN's bands not in Fe₂VAl.", "Doping only moves the Fermi level in the static crystal's bands, which is crude at 10²¹ per cm³. Phonon drag and polarons are left out, and whether the crystal can be so doped or so heated isn't calculated."], "caution": "Some of these results are doubtful; see the notes after them.", "values": {"net_doping_per_cm3": [1e+18, 1e+19, 1e+20, 1e+21], "seebeck_coefficient_microvolt_per_K": {"300 K": [6, 6, 6, 6], "600 K": [13, 13, 13, 12], "900 K": [20, 20, 19, 19]}, "seebeck_coefficient_with_scattering_by_density_of_states_microvolt_per_K": {"300 K": [-1, -1, 0, 4], "600 K": [0, 0, 1, 9], "900 K": [2, 2, 3, 14]}, "conductivity_over_relaxation_time_1e18_per_ohm_m_s": {"300 K": [150, 150, 150, 130], "600 K": [150, 150, 150, 130], "900 K": [150, 150, 150, 130]}, "undoped_seebeck_coefficient_microvolt_per_K": {"300 K": 6, "600 K": 13, "900 K": 20}, "undoped_seebeck_coefficient_with_scattering_by_density_of_states_microvolt_per_K": {"300 K": -1, "600 K": 0, "900 K": 1}, "undoped_conductivity_over_relaxation_time_1e18_per_ohm_m_s": {"300 K": 150, "600 K": 150, "900 K": 150}, "undoped_carriers_of_each_sign_per_cm3": {"300 K": 1.1e+21, "600 K": 1.1e+21, "900 K": 1.2e+21}, "fermi_level_above_the_conduction_band_bottom_eV": {"300 K": [0.57, 0.57, 0.58, 0.73], "600 K": [0.57, 0.57, 0.59, 0.73], "900 K": [0.58, 0.58, 0.59, 0.73]}, "conductivity_mass_in_electron_masses": {"300 K": [0.54, 0.54, 0.54, 0.6], "600 K": [0.54, 0.54, 0.55, 0.62], "900 K": [0.56, 0.56, 0.57, 0.64]}, "seebeck_mass_in_electron_masses": {"300 K": [0.49, 0.49, 0.48, 0.37], "600 K": [0.47, 0.46, 0.46, 0.37], "900 K": [0.45, 0.45, 0.44, 0.36]}, "overlap_of_these_bands_eV": 1.41}, "structure": {"cell": {"a": 6.627}, "sites": [["Sr", "4a", 0.1176, 0.1176, 0.1176], ["Pt", "4a", 0.8336, 0.8336, 0.8336], ["Ge", "4a", 0.4156, 0.4156, 0.4156]], "relaxed_in": "r²SCAN", "starting_structure": "a calculated one from the Materials Project"}, "ground_state": {"method": "r²SCAN", "program": "dft", "energy_above_hull_meV_per_atom": 0, "magnetic_order": "none"}, "notes_on_the_results": {"notes": ["Those differ slightly, which adds to the error of any difference between the runs, and can by itself fail a check.", "The bands are r²SCAN's, corrected by a fit to HSE06's own levels at 46 k-points. Near the edges the fit misses a point that is left out of it by about 8 meV, on average.", "The bands have an overlap of 1.41 eV, against an overlap of 1.28 eV in r²SCAN with spin–orbit coupling. A narrow gap or an overlap can change much with the method, and these results with it.", "Within 0.3 eV of their bottom, the conduction bands have minima at Γ (one valley).", "BoltzTraP2 interpolated the bands from 569 k-points that symmetry leaves distinct, and misses further points in and around the overlap by about 3 meV.", "If the real crystal has a gap, even HSE06 may leave it too narrow or closed, since the structure was relaxed without one, which can move the bonds that set it.", "The undoped crystal's own electrons and holes change the coefficient by 10 μV/K or more up to 10²¹ per cm³ at 300 K, up to 10²¹ at 600 K and up to 10²¹ at 900 K, and the second set's often at heavier doping and lower temperature too. Those values, of which some even have their sign reversed, hang on the overlap, and on giving electrons and holes the same relaxation time.", "The undoped values hang on the overlap, and the coefficient above all on the assumption that electrons and holes have the same relaxation time. At 300 K the two sets disagree even in its sign, so the bands alone don't settle it.", "No doping that was calculated gives the coefficient the carriers' own sign, so they have no power factor."]}, "run_times": {"this_property": ["r²SCAN+SOC single point with band energies, 9 runs (12 atoms, 250 k-points): from 25 s (bands at 4 k-points) to 1.7 min (bands at 90 k-points) on 16 vCPUs (AMD EPYC), summing to 12 min.", "Gaussian-process model of a hybrid's correction to the bands, 4 runs: 2 s each on 4 vCPUs, summing to 8 s.", "HSE06+SOC single point with band energies, 6 runs (12 atoms, 3×3×3 k-mesh, bands at 6 k-points, light settings): 2.0 to 2.3 min each on 32 vCPUs (AMD EPYC), summing to 13 min.", "HSE06+SOC single point with band energies (12 atoms, 3×3×3 k-mesh, bands at 6 k-points, light settings): 2.2 min on 32 vCPUs (AMD EPYC).", "r²SCAN+SOC single point with band energies, 3 runs (12 atoms, 250 k-points): from 25 s (bands at 8 k-points) to 44 s (bands at 44 k-points) on 16 vCPUs (AMD EPYC), summing to 1.7 min.", "BoltzTraP2, band interpolation and Boltzmann transport (12 atoms, 28 bands, 569 irreducible k-points): 11 s on 4 vCPUs (Intel Xeon).", "BoltzTraP2, band interpolation and search for valleys (12 atoms, 28 bands, 569 irreducible k-points): 7 s on 4 vCPUs (Intel Xeon).", "Together these used 12 vCPU-hours."]}}